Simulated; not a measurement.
{"material": "amorphous SiO₂/largely crystalline HfO₂ with an oxide layer of 75% Ta and 25% B", "family": "dipole layers between amorphous silica and largely crystalline hafnia", "design": {"dopant": "Ta", "codopant": "B", "share": 25}, "added_cations_1e14_per_cm2": {"B": 1.81, "Ta": 5.44}, "method": "Learned potentials made this structure. NEP89 quenched the two films, and PET-MAD relaxed them, and then, with every mass set to 25 u, melted the middle of the stack at 5000 K, held it at 3200 K for 4.5 ps, cooled it to 1400 K in 9 ps and then to 100 K, and relaxed it. r²SCAN at 500 eV (PAW, Γ point, dipole correction) then relaxed it for up to 12 steps, towards 0.12 eV/Å. Atoms tagged 0 stayed where the potentials put them, and those tagged 2 moved as one body. The undoped stacks' and crystalline oxides' values were calculated beforehand in the DFT code, with the same PAW files. A threshold shift is the vacuum step of a blank, which is the same stack with a layer of HfO₂, less this stack's.", "check_against_measurements": "This method missed its check: for six elements, differences between mean shifts were 0.32 V off, where 0.25 was allowed and predicting no change gives 0.44. That supports a large change's direction, and not its size. The other quantities are unchecked.", "limits": "There is no silicon channel, gate metal or fixed charge, and the layer was put at the interface by hand. The potentials have no explicit long-range electrostatics. PET-MAD's energies favour large dipoles more than r²SCAN's do, so it probably exaggerates differences between layers. The slab's free faces can set its gap. The melt's height is fixed by an assumed volume for each oxide, which the added thickness mostly repeats.", "note": "This is one small glass. Its step scatters from glass to glass by 0.6 to 1.2 V, depending on the layer, so only the mean of many is a prediction. A state's shares are as the DFT code divides it among the atoms, and another division would give other shares.", "zero_of_the_shifts": "The blank only adds HfO₂ to HfO₂, which should shift nothing, yet its vacuum step lies 0.26 ± 0.05 V from that of the stack with no layer, for an unknown cause. So the zero of these shifts is unsure by about that much, and those from the blank were mostly more negative than the measured ones. This layer's mean shift is negative from the blank and positive from the stack with no layer, so the calculation doesn't show which way it moves a threshold.", "threshold_shift_of_all_cells_V": {"mean": -0.189, "standard_error": 0.071, "cells": 127, "mean_from_the_stack_with_no_layer": 0.075}, "r2SCAN": {"vacuum_step_hafnia_less_silica_eV": -1.567, "slab_gap_eV": 3.973, "highest_filled_state_shares": {"Si": 0.02, "O": 0.95, "Hf": 0.02, "Ta": 0.01, "B": 0.0}, "lowest_empty_state_shares": {"Si": 0.0, "O": 0.38, "Hf": 0.16, "Ta": 0.46, "B": 0.0}, "threshold_shift_V": 0.174, "largest_force_left_eV_per_angstrom": 0.096, "dopants": {"B": {"effective_coordination_number": 2.98, "oxygen_bond_angstrom": 1.38, "share_of_its_oxygens_on_Si": 0.33, "share_of_its_oxygens_on_Hf": 0.33}, "Ta": {"effective_coordination_number": 4.95, "oxygen_bond_angstrom": 1.94, "share_of_its_oxygens_on_Si": 0.04, "share_of_its_oxygens_on_Hf": 0.77}}, "Si_O_Si_bridges": 45, "oxygens_on_one_Si": 6, "O_O_bonds": 0}, "structure_from_the_learned_potentials": {"cell_angstrom": [10.5, 10.5, 29.0], "elements": "Si O O O O O O O O O Si Si O Si O O O O O Si O O Si Si Si O O Si O O O O O Si Si Si Si O O O Si O Si O O Si O Si O O O O O O O Si Si O O Si O Si Si O O Si O O O O O Si Hf Hf O Hf Hf O O O Hf O Hf O O O O O O O O O O O Hf Hf O O O O O O O O O O O Hf O O O Hf O Hf Hf O Hf O O Hf O Hf Hf O O Hf O O Hf O O Hf Hf O Hf O O O Hf O Hf O O Hf Ta O B O Ta Ta O Ta Ta O O O O O O O B O O O Ta O O O O O", "tags": "01001000000011111010000110011010001111010101011010101011001001100001111011121212221222222221112211222112122112121211121212221112211121211112122111111111111111111111111111", "positions_angstrom": [[1.001, 0.464, 6.019], [0.319, 8.921, 9.878], [0.733, 9.462, 5.392], [10.414, 1.648, 5.678], [0.548, 6.348, 9.539], [9.079, 9.995, 8.356], [3.467, 5.588, 7.231], [7.79, 6.24, 5.031], [2.524, 7.428, 5.406], [0.857, 7.606, 7.344], [3.625, 1.691, 6.483], [9.263, 5.832, 5.614], [8.458, 2.459, 9.926], [3.859, 9.145, 11.151], [3.112, 1.545, 14.448], [8.031, 4.731, 12.26], [6.722, 6.613, 11.445], [1.061, 4.887, 7.581], [2.258, 7.266, 15.948], [0.24, 6.236, 7.974], [2.949, 3.075, 6.969], [9.174, 3.035, 7.711], [0.988, 7.881, 5.742], [7.97, 5.691, 10.959], [2.225, 3.889, 10.847], [4.939, 6.402, 5.083], [7.831, 2.153, 5.653], [9.95, 2.316, 10.626], [0.858, 7.364, 12.029], [4.55, 7.909, 7.163], [4.997, 1.98, 9.8], [6.599, 3.22, 7.711], [0.977, 0.293, 7.625], [2.572, 4.368, 7.844], [6.717, 4.096, 13.037], [0.067, 10.267, 8.936], [2.385, 6.781, 12.201], [7.416, 9.023, 10.214], [10.41, 6.859, 5.021], [5.322, 8.793, 11.789], [3.802, 6.824, 6.198], [5.663, 3.686, 11.825], [9.294, 2.764, 6.087], [7.839, 4.852, 9.531], [5.089, 1.95, 5.815], [6.281, 7.982, 10.76], [2.894, 4.185, 9.402], [7.906, 3.385, 8.688], [0.683, 3.421, 10.559], [3.947, 0.714, 7.716], [3.167, 7.678, 11.081], [9.305, 6.053, 7.238], [0.12, 0.966, 10.018], [6.349, 5.993, 7.193], [2.348, 5.211, 11.794], [4.804, 2.405, 11.357], [7.565, 9.588, 8.687], [6.233, 4.165, 5.256], [9.45, 2.343, 15.576], [6.339, 5.727, 5.586], [6.504, 0.295, 8.461], [4.957, 0.592, 8.955], [0.067, 7.471, 10.607], [2.498, 0.951, 5.571], [7.126, 8.416, 7.668], [6.422, 2.822, 6.124], [9.533, 4.225, 5.361], [9.085, 6.882, 10.879], [5.529, 7.371, 9.45], [3.18, 2.722, 11.54], [4.241, 9.884, 9.772], [5.906, 7.376, 7.898], [8.586, 8.151, 19.74], [8.803, 2.674, 19.933], [5.125, 1.262, 18.594], [8.762, 6.957, 23.55], [5.304, 2.962, 19.783], [1.758, 8.211, 21.966], [3.524, 9.278, 20.372], [1.761, 0.236, 22.16], [3.511, 9.623, 22.449], [5.26, 8.211, 21.968], [1.702, 5.387, 16.884], [0.014, 5.807, 23.973], [3.51, 3.0, 23.921], [8.761, 5.484, 22.164], [0.011, 8.247, 23.922], [5.259, 2.96, 21.964], [7.007, 2.999, 23.92], [7.01, 8.249, 23.925], [3.512, 0.56, 23.974], [2.141, 9.408, 14.617], [10.4, 5.577, 15.894], [5.29, 2.606, 15.882], [3.511, 4.372, 22.449], [0.011, 9.622, 22.452], [6.15, 10.389, 16.549], [8.752, 3.733, 18.28], [0.011, 2.999, 23.919], [7.01, 0.56, 23.979], [1.761, 2.962, 21.964], [7.068, 9.51, 20.296], [10.093, 8.258, 16.316], [3.512, 5.809, 23.977], [3.526, 3.901, 20.233], [8.76, 8.211, 21.968], [5.263, 0.236, 22.16], [5.469, 4.585, 16.061], [7.464, 7.758, 15.616], [5.26, 5.486, 22.161], [5.909, 4.955, 14.15], [7.01, 9.622, 22.454], [7.755, 9.002, 18.034], [1.762, 6.956, 23.548], [3.462, 10.482, 18.736], [8.964, 6.638, 18.274], [5.255, 7.758, 19.892], [8.76, 0.235, 22.165], [7.082, 6.766, 20.061], [5.261, 1.707, 23.548], [3.56, 4.958, 16.319], [8.761, 1.707, 23.549], [5.26, 6.957, 23.55], [7.009, 5.81, 23.974], [0.568, 0.556, 16.84], [1.297, 9.204, 16.444], [2.626, 1.478, 19.569], [0.011, 0.56, 23.975], [1.762, 1.709, 23.547], [10.486, 1.787, 19.332], [10.442, 4.105, 20.421], [1.898, 7.724, 19.853], [7.009, 4.373, 22.449], [10.483, 8.649, 20.14], [0.012, 4.372, 22.448], [5.192, 9.186, 18.414], [7.03, 4.1, 20.328], [7.041, 1.578, 20.021], [7.342, 5.243, 18.591], [1.764, 5.487, 22.158], [8.822, 1.563, 13.76], [3.507, 8.25, 23.919], [8.76, 2.961, 21.966], [1.615, 3.162, 19.741], [2.043, 0.339, 13.513], [0.259, 0.621, 13.664], [3.268, 7.379, 14.995], [3.053, 6.99, 13.68], [10.114, 2.083, 17.27], [6.884, 0.203, 18.577], [9.586, 2.3, 12.169], [5.999, 8.331, 16.608], [4.644, 0.92, 15.6], [1.111, 3.444, 17.623], [5.85, 6.834, 17.788], [5.702, 4.093, 18.152], [7.428, 0.235, 13.191], [2.064, 8.968, 18.275], [8.415, 1.14, 17.938], [7.312, 2.829, 13.814], [6.097, 0.423, 13.108], [7.516, 5.308, 16.491], [5.269, 10.443, 14.126], [1.44, 6.197, 18.618], [8.987, 6.687, 16.38], [3.337, 0.093, 16.691], [5.398, 1.131, 12.156], [3.664, 6.73, 19.985], [2.851, 10.141, 11.947], [4.524, 7.855, 15.464]]}, "structure_after_r2SCAN": {"cell_angstrom": [10.5, 10.5, 29.0], "elements": "Si O O O O O O O O O Si Si O Si O O O O O Si O O Si Si Si O O Si O O O O O Si Si Si Si O O O Si O Si O O Si O Si O O O O O O O Si Si O O Si O Si Si O O Si O O O O O Si Hf Hf O Hf Hf O O O Hf O Hf O O O O O O O O O O O Hf Hf O O O O O O O O O O O Hf O O O Hf O Hf Hf O Hf O O Hf O Hf Hf O O Hf O O Hf O O Hf Hf O Hf O O O Hf O Hf O O Hf Ta O B O Ta Ta O Ta Ta O O O O O O O B O O O Ta O O O O O", "tags": "01001000000011111010000110011010001111010101011010101011001001100001111011121212221222222221112211222112122112121211121212221112211121211112122111111111111111111111111111", "positions_angstrom": [[1.001, 0.464, 6.019], [0.274, 8.869, 9.877], [0.733, 9.462, 5.392], [10.414, 1.648, 5.678], [0.5, 6.321, 9.54], [9.079, 9.995, 8.356], [3.467, 5.588, 7.231], [7.79, 6.24, 5.031], [2.524, 7.428, 5.406], [0.857, 7.606, 7.344], [3.625, 1.691, 6.483], [9.263, 5.832, 5.614], [8.414, 2.401, 9.904], [3.809, 8.969, 11.055], [2.898, 0.869, 14.602], [7.903, 4.623, 12.31], [6.722, 6.588, 11.484], [1.061, 4.887, 7.581], [2.137, 6.497, 15.781], [0.24, 6.236, 7.974], [2.949, 3.075, 6.969], [9.174, 3.035, 7.711], [0.988, 7.881, 5.742], [7.942, 5.618, 11.03], [2.143, 3.747, 10.79], [4.939, 6.402, 5.083], [7.831, 2.153, 5.653], [9.894, 2.232, 10.618], [0.901, 7.326, 11.999], [4.55, 7.909, 7.163], [4.967, 1.825, 9.873], [6.599, 3.22, 7.711], [0.977, 0.293, 7.625], [2.572, 4.368, 7.844], [6.63, 3.87, 13.046], [0.069, 10.228, 8.928], [2.371, 6.606, 12.097], [7.426, 8.989, 10.206], [10.41, 6.859, 5.021], [5.28, 8.73, 11.724], [3.802, 6.824, 6.198], [5.587, 3.509, 11.824], [9.294, 2.764, 6.087], [7.844, 4.821, 9.573], [5.089, 1.95, 5.815], [6.304, 7.934, 10.752], [2.872, 4.095, 9.389], [7.906, 3.385, 8.688], [0.595, 3.352, 10.497], [3.947, 0.714, 7.716], [3.204, 7.46, 10.979], [9.305, 6.053, 7.238], [0.105, 0.901, 10.022], [6.349, 5.993, 7.193], [2.215, 5.056, 11.724], [4.68, 2.25, 11.404], [7.565, 9.588, 8.687], [6.233, 4.165, 5.256], [9.242, 1.644, 15.552], [6.339, 5.727, 5.586], [6.504, 0.295, 8.461], [4.935, 0.505, 8.95], [0.033, 7.425, 10.624], [2.498, 0.951, 5.571], [7.126, 8.416, 7.668], [6.422, 2.822, 6.124], [9.533, 4.225, 5.361], [9.099, 6.777, 11.004], [5.563, 7.308, 9.45], [3.068, 2.592, 11.513], [4.2, 9.758, 9.699], [5.906, 7.376, 7.898], [8.415, 7.194, 19.664], [8.627, 1.64, 19.846], [4.973, 0.38, 18.43], [8.582, 5.885, 23.467], [5.126, 2.025, 19.685], [1.578, 7.139, 21.882], [3.349, 8.292, 20.273], [1.581, -0.836, 22.077], [3.33, 8.551, 22.366], [5.08, 7.139, 21.884], [1.547, 4.564, 16.742], [-0.166, 4.735, 23.89], [3.33, 1.928, 23.837], [8.581, 4.412, 22.081], [-0.169, 7.175, 23.839], [5.079, 1.888, 21.881], [6.826, 1.927, 23.837], [6.83, 7.177, 23.842], [3.332, -0.512, 23.891], [1.796, 8.776, 14.464], [10.25, 4.727, 15.76], [5.21, 1.859, 15.797], [3.331, 3.3, 22.366], [-0.169, 8.55, 22.369], [6.02, 9.533, 16.491], [8.62, 2.767, 18.221], [-0.169, 1.926, 23.835], [6.83, -0.512, 23.896], [1.581, 1.89, 21.881], [6.904, 8.533, 20.208], [9.948, 7.395, 16.294], [3.331, 4.737, 23.893], [3.357, 2.945, 20.168], [8.58, 7.139, 21.884], [5.082, -0.836, 22.077], [5.335, 3.851, 16.048], [7.358, 6.852, 15.52], [5.08, 4.414, 22.078], [5.737, 4.556, 14.219], [6.83, 8.55, 22.371], [7.577, 8.051, 17.931], [1.582, 5.884, 23.464], [3.318, 9.534, 18.635], [8.845, 5.711, 18.235], [5.064, 6.783, 19.779], [8.58, -0.837, 22.082], [6.903, 5.806, 19.964], [5.081, 0.635, 23.464], [3.409, 4.138, 16.271], [8.58, 0.635, 23.466], [5.08, 5.885, 23.467], [6.829, 4.738, 23.891], [0.379, -0.262, 16.667], [1.126, 8.39, 16.33], [2.516, 0.544, 19.475], [-0.169, -0.513, 23.891], [1.582, 0.636, 23.464], [10.362, 0.836, 19.219], [10.255, 3.091, 20.339], [1.719, 6.835, 19.738], [6.829, 3.301, 22.366], [10.299, 7.738, 20.11], [-0.168, 3.3, 22.365], [5.049, 8.285, 18.357], [6.89, 3.091, 20.25], [6.821, 0.593, 19.981], [7.249, 4.282, 18.544], [1.583, 4.414, 22.074], [8.692, 1.238, 13.623], [3.327, 7.178, 23.836], [8.58, 1.889, 21.882], [1.455, 2.198, 19.66], [1.831, -0.189, 13.498], [0.065, 0.211, 13.473], [3.189, 6.756, 14.908], [3.074, 6.642, 13.552], [9.963, 1.261, 17.195], [6.717, -0.721, 18.509], [9.556, 2.164, 12.165], [5.936, 7.483, 16.548], [4.507, 0.176, 15.61], [0.961, 2.591, 17.546], [5.669, 5.93, 17.646], [5.545, 3.233, 18.116], [7.239, 0.003, 13.018], [1.844, 8.131, 18.195], [8.268, 0.216, 17.933], [7.291, 2.6, 13.761], [5.896, 0.13, 13.049], [7.417, 4.411, 16.479], [5.164, 9.946, 14.042], [1.231, 5.379, 18.446], [8.856, 5.82, 16.327], [3.187, -0.806, 16.614], [5.111, 0.99, 12.315], [3.464, 5.782, 19.828], [2.749, 9.861, 11.891], [4.405, 7.19, 15.45]]}, "run_times": ["melt and quench of 2 cells with the learned potential PET-MAD, 64 runs (170 atoms): 2,229 to 7,857 s each on 4 vCPUs (AMD EPYC, Intel Xeon).", "r²SCAN relaxation, 128 runs (170 atoms): 117 to 1,176 s each on 16 vCPUs (AMD EPYC, Intel Xeon).", "HSE06 single point, 4 runs (170 atoms): 427 to 1,407 s each on 16 vCPUs (AMD EPYC, Intel Xeon)."]}